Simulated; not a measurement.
{"formula": "YCuGa3", "space_group": "I4mm", "property": "Bader charges", "method": {"name": "r²SCAN, with Bader's analysis of the density", "program": "our DFT code", "known_error": "In our tests on over 100 crystals, our DFT code's and VASP's mean charges of an element differed by 0.01 e in the median, and by about 0.3 e at most, in perchlorates, where our DFT code's match a calculation with all the electrons."}, "notes": ["Sites are numbered by element in the order of the structure's list, and are given only where an element's atoms differ by 0.05 e or more.", "A Bader charge is not an oxidation state: in a salt it's usually smaller, and in an alloy it also counts how the atoms share the space.", "Our own script averages the atoms' charges, and gives any maximum of the density on a bond between two like atoms of a non-metal or metalloid to those atoms.", "Electrons between the atoms, as in an electride, count as an atom's unless the density has a maximum there."], "values": {"mean_charges_e": {"Y": 1.67, "Cu": -0.68, "Ga": -0.33}, "charges_of_unlike_sites_e": {"Ga1": -0.64, "Ga2": -0.18}, "mean_basin_volumes_Å3": {"Y": 16.3, "Cu": 16.6, "Ga": 18.3}}, "structure": {"cell": {"a": 4.073, "c": 10.588}, "sites": [["Y", "2a", 0, 0, 0], ["Cu", "2a", 0, 0, 0.374], ["Ga", "2a", 0, 0, 0.5943], ["Ga", "4b", 0, 0.5, 0.2501]], "relaxed_in": "r²SCAN", "starting_structure": "a calculated one from the Alexandria database"}, "ground_state": {"method": "r²SCAN", "program": "our DFT code", "energy_above_hull_meV_per_atom": 0, "magnetic_order": "none"}, "run_times": {"this_property": ["Our DFT code, r²SCAN single point with Bader charges (5 atoms, 972 k-points): 18 s on 4 vCPUs (AMD EPYC)."]}}